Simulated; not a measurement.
{"formula": "ScIn2Br5", "space_group": "C2/c", "property": "Bader charges", "method": {"name": "r²SCAN+rVV10, with Bader's analysis of the density", "program": "our DFT code", "known_error": "In our tests on over 100 crystals, our DFT code's and VASP's mean charges of an element differed by 0.01 e in the median, and by about 0.3 e at most, in perchlorates, where our DFT code's match a calculation with all the electrons."}, "notes": ["A Bader charge is not an oxidation state: in a salt it's usually smaller, and in an alloy it also counts how the atoms share the space.", "Our own script averages the atoms' charges, and gives any maximum of the density on a bond between two like atoms of a non-metal or metalloid to those atoms.", "The remaining notes are on the crystal's structure and ground state.", "The gap of a halide in r²SCAN+rVV10 is typically 25 to 35% too narrow, by our tests."], "caution": "The crystal's structure or ground state is in some doubt; see the notes after the results.", "values": {"mean_charges_e": {"Sc": 1.91, "In": 0.74, "Br": -0.68}, "mean_basin_volumes_Å3": {"Sc": 10.4, "In": 29.6, "Br": 34.8}}, "structure": {"cell": {"a": 17.135, "b": 6.817, "c": 9.832, "beta": 121.86}, "sites": [["Sc", "4a", 0, 0, 0], ["In", "8f", 0.1845, 0.5581, 0.5088], ["Br", "4e", 0, 0.8329, 0.25], ["Br", "8f", 0.074, 0.3198, 0.1609], ["Br", "8f", 0.1671, 0.1419, 0.6115]], "relaxed_in": "r²SCAN+rVV10", "starting_structure": "a calculated one from the Alexandria database"}, "ground_state": {"method": "r²SCAN+rVV10", "program": "our DFT code", "energy_above_hull_meV_per_atom": 15, "magnetic_order": "none"}, "notes_on_the_results": {"notes": ["The remaining notes are on the crystal's structure and ground state.", "The crystal's relaxation moved far from the starting structure."]}, "run_times": {"this_property": ["Our DFT code, r²SCAN+rVV10 single point with Bader charges (16 atoms, 100 k-points): 22 s on 16 vCPUs (Intel Xeon)."]}}